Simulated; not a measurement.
{"formula": "CaCu4In", "space_group": "F-43m", "property": "optical response and colour of a metal", "method": {"name": "r²SCAN", "program": "dft", "known_error": "In our tests on 21 metals, its reflectance near 633 nm missed the measured one by 4 percentage points in the median, but by 19 to 28 in copper, TiN and AuAl₂, and in an earlier test by 38 in VN."}, "notes": ["The spectrum is that of independent particles, without local fields or spin–orbit coupling. The free electrons' damping isn't calculated, but taken as 0.1 eV. The transitions between bands are smeared by 0.1 eV, and their lifetimes, which would smooth peaks and dips, are left out.", "A reflectance is a flat surface's at normal incidence, and the colour is that of its mirror reflection in daylight. They and ε are means over polarisations. The film is free-standing and has that mean ε, and the sunlight is AM1.5G. The sphere is far smaller than the wavelength, and a value for a range is a mean over photon energy.", "r²SCAN puts the filled d bands of Cu too high, so any transitions from them begin too low, in a true metal by some tenths of an eV.", "The lowest plasmon is taken as the first energy at which ε₁ rises through zero with an ε₂ under 2, or under 5 if that zero is sharp. The strongest peak of energy loss can lie far higher. Over 8 eV ε₁ often grazes zero, so the plasmon can be many eV wide, and another zero could have counted. Its energy hasn't been tested against measurement."], "values": {"unscreened_plasma_energy_of_free_electrons_eV": 5.07, "lowest_plasmon_eV": 9.76, "interband_onset_eV": null, "reflectance_percent": {"450 nm": 63, "550 nm": 64, "633 nm": 66, "650 nm": 66}, "permittivity_at_633_nm": {"ε1": -8.8, "ε2": 32}, "interband_ε2": {"0.5 eV": 54, "0.75 eV": 7.5, "1 eV": 8.8, "1.25 eV": 12, "1.5 eV": 21, "2 eV": 29, "3 eV": 9.4, "5 eV": 4.3}, "plasmonic_quality_−ε1/ε2_at_633_nm": 0.27, "colour_CIELAB": {"L*": 84, "a*": 0, "b*": 2, "C*": 2}, "sunlight_absorbed_by_an_opaque_piece_percent": 39, "daylight_through_a_10_nm_film_percent": 18, "absorption_of_a_small_sphere_in_water_um2_per_um3": {"400 to 700 nm": 15, "700 to 1350 nm": 6.0}, "mean_interband_ε2_from_800_to_2500_nm": 14}, "structure": {"cell": {"a": 7.185}, "sites": [["Ca", "4a", 0, 0, 0], ["Cu", "16e", 0.6242, 0.6242, 0.6242], ["In", "4c", 0.25, 0.25, 0.25]], "relaxed_in": "r²SCAN", "starting_structure": "a calculated one from the Materials Project"}, "ground_state": {"method": "r²SCAN", "program": "dft", "energy_above_hull_meV_per_atom": 22, "magnetic_order": "none"}, "notes_on_the_results": {"notes": ["The mean ε₁ first rises through zero at 1.14 eV, but with an ε₂ of 12 that is too damped to count as a plasmon. The lowest zero that is sharp, or has little loss, is the plasmon at 9.76 eV.", "Up to 8 eV, the mean ε₂ of the transitions between bands has local peaks of 39 at 1.8 eV, 12 at 3.8 eV and 5.8 at 5.7 eV. It is already over 1 at 0.3 eV, the lowest energy that is looked at, so no onset is given. A clear window, in which it stays under 1 just above the plasmon, is looked for only where the plasmon lies under 5 eV.", "Between 0.5 and 5 eV, a small sphere of it in water absorbs with its most prominent peak at 4.76 eV, where its cross-section for each volume is 119 μm² per μm³ and ε is −3.0 + 4.2i. The sphere's plasmon needs ε₁ near −3.5 and a small ε₂."]}, "run_times": {"this_property": ["r²SCAN single point with independent-particle optics (6 atoms, 9×9×9 k-mesh, 34 empty bands): 2.3 min on 4 vCPUs (AMD EPYC)."]}}